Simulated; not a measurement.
{"formula": "Li8CoO6", "space_group": "P6_3cm", "property": "refractive index and optical absorption", "method": {"name": "r²SCAN+U by independent particles, moved to HSE06's gap, without excitons, local fields, phonons or spin–orbit coupling", "program": "dft", "known_error": "We have no test on magnets, and in our tests on 54 other crystals with direct gaps over 1.2 eV, it missed the refractive index measured below the gap by 3% on average."}, "notes": ["In a magnet one shift for all transitions is crude, and those within an ion's own shell, which colour many such crystals, are missing.", "The onsets share the error of HSE06's gap. In our tests on 44 magnetic insulators of 3d metals, HSE06 missed the measured gap, mostly an edge of absorption, by 0.7 eV on average, and was usually too wide.", "The remaining notes are on the crystal's structure and ground state.", "In our tests on oxides, the gap in r²SCAN with a U missed measured ones by 0.5 eV on average, and was about as often too wide as too narrow.", "r²SCAN+U can choose the wrong magnetic order, or give one to a crystal that really has none."], "caution": "The crystal's structure or ground state is in some doubt; see the notes after the results.", "values": {"refractive_index_at_long_wavelengths": 1.85, "electronic_permittivity": 3.42, "refractive_index_at_589_nm": 1.97, "refractive_index_at_589_nm_by_polarisation": {"across c": 1.96, "along c": 1.99}, "birefringence_at_long_wavelengths": 0.003, "birefringence_at_589_nm": 0.026, "abbe_number": null, "onset_of_direct_absorption_at_1_per_μm_eV": 2.68, "onset_above_band_gap_eV": 0.05, "onset_of_direct_absorption_at_10_per_μm_eV": 2.8, "direct_absorption_at_589_nm_per_μm": 0, "efficiency_of_an_ideal_solar_cell_0.5_μm_thick_by_direct_absorption_percent": 8.9}, "structure": {"cell": {"a": 5.475, "c": 10.711}, "sites": [["Li", "4b", "1/3", "2/3", 0], ["Li", "6c", 0.3135, 0, 0.139], ["Li", "6c", 0.3912, 0, 0.7788], ["Co", "2a", 0, 0, 0.4106], ["O", "2a", 0, 0, 0.2395], ["O", "4b", "1/3", "2/3", 0.1902], ["O", "6c", 0.3123, 0, 0.9575]], "relaxed_in": "r²SCAN+U (U = 2.3 eV on Co)", "starting_structure": "a calculated one from the Materials Project"}, "ground_state": {"method": "r²SCAN+U", "program": "dft", "energy_above_hull_meV_per_atom": 26, "magnetic_order": "ferromagnetic", "kind_of_order_is_decided_in_this_method": false}, "notes_on_the_results": {"notes": ["Every transition is moved up by 1.16 eV, which makes the least direct gap 2.68 eV, as in HSE06. The band gap in HSE06 is 2.64 eV, and without phonons nothing is absorbed between the two.", "The transition across r²SCAN+U's least direct gap, at Γ, is weak: its Kane energy 2|p|²/m is 0.07 eV, as a mean over polarisations (0.00 across c and 0.21 along c). Several states lie at each end, and the Kane energy is summed over those at one end. No transition at that point up to 3.0 eV higher has a mean Kane energy of 1 eV.", "The polarisations' onsets lie close together: their spread, from where one reaches 1 per μm to where all do, is 0.05 eV.", "Up to 10 eV, the mean ε₂, smoothed, has 6 peaks, of which the lowest in energy and the most prominent are 1.8 at 3.1 eV, 2.5 at 4.3 eV, 2.5 at 5.7 eV and 2.7 at 7.3 eV.", "The mean index rises by 0.1822 from 656 to 486 nm, for an Abbe number of 5.3, which doesn't count, since the crystal absorbs at or near those wavelengths.", "Sunlight (AM1.5G) offers 4.6 mA/cm² above the band gap of 2.64 eV, of which a film 500 nm thick on a mirror, with no reflection at its front, absorbs 4.1. With only the radiative loss of a perfect absorber with that gap, a film's efficiency would be 8.9%.", "The remaining notes are on the crystal's structure and ground state.", "Learned potentials relaxed some other structures of this formula and put them higher, and DFT didn't calculate them, so one may still be lower."]}, "run_times": {"this_property": ["HSE06 single point with band energies (30 atoms, 32 k-points, bands at 2 k-points, spin-polarised): 77 s on 16 vCPUs (AMD EPYC).", "r²SCAN+U single point with independent-particle optics, 2 runs (30 atoms, 192 k-points, spin-polarised): 37 s (1 k-point for the optics, 49 empty bands) and 7.7 min (80 empty bands) on 16 vCPUs (AMD EPYC).", "Together these used 2.6 vCPU-hours."]}}